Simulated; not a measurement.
{"formula": "Rb2WO2F4", "space_group": "C2/m", "property": "lattice thermal conductivity", "of": {"temperature_K": 300}, "method": {"name": "harmonic phonons by finite displacements in r²SCAN", "program": "Our DFT code for the forces and phonopy 4.13 for the interpolation, with our own scripts for the force constants and sums", "known_error": "In our tests of r²SCAN, 11 of 136 crystals with a measured structure had an imaginary mode, and in 7 crystals whose lowest mode was at 20i to 73i cm⁻¹, VASP's lay within 9 cm⁻¹ of it."}, "notes": ["Wavevectors q are in the reciprocal axes of the conventional cell.", "The values leave out spin–orbit coupling.", "The remaining notes are on the crystal's structure and ground state.", "The gap in r²SCAN is typically 20 to 30% too narrow, by our tests."], "structure": {"cell": {"a": 10.599, "b": 5.892, "c": 4.818, "beta": 91.46}, "sites": [["Rb", "4i", 0.3229, 0, 0.6937], ["W", "2a", 0, 0, 0], ["O", "4i", 0.1472, 0, 0.199], ["F", "8j", 0.0668, 0.2351, 0.7684]], "relaxed_in": "r²SCAN", "starting_structure": "a calculated one from the Materials Project"}, "values": {"conductivity_W_per_m_K": null}, "ground_state": {"method": "r²SCAN", "program": "our DFT code", "energy_above_hull_meV_per_atom": 134, "magnetic_order": "none"}, "notes_on_the_results": {"notes": ["No conductivity was calculated, since the Boltzmann equation needs every phonon to be real.", "There are imaginary modes at 4 of the 9 wavevectors that were calculated. The lowest calculated mode is 55i cm⁻¹ at q = (1/2, 1/2, 1/2). It has 56% of its kinetic energy on F and 36% on O. O moves furthest. So the crystal would distort at 0 K, unless zero-point motion prevents it. Heat can make such a structure stable, which harmonic phonons can't show.", "The remaining notes are on the crystal's structure and ground state.", "The crystal lies 134 meV per atom above another structure of this formula, one built by analogy with a form of Rb₂MoO₂F₄, in space group Ama2."]}, "run_times": {"this_property": ["Our DFT code, r²SCAN single point, 19 runs (9 atoms, 128 k-points): 14 to 30 s each on 4 vCPUs (Intel Xeon), summing to 6.4 min.", "Our DFT code, r²SCAN single point, 87 runs: from 7 s (18 atoms, 64 k-points) to 48 s (36 atoms, 32 k-points) on 16 vCPUs, summing to 30 min.", "Our DFT code, r²SCAN DFPT permittivity and Born charges with their ground state (9 atoms, 96 k-points, further k-points of its own for the field's response): 7 s on 16 vCPUs (Intel Xeon).", "phonopy, phonon spectrum and thermal properties from given force constants (9 atoms): 4 s on 4 vCPUs (AMD EPYC).", "phonopy, phonon density of states from given force constants (9 atoms): 3 s on 4 vCPUs (AMD EPYC).", "Together these used 8.5 vCPU-hours."]}}